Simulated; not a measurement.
{"formula": "Mn(HSO4)2·H2O", "space_group": "P2_1/c", "property": "orbital make-up of the electronic states", "method": {"name": "r²SCAN+U+rVV10 (U = 1.7 eV on Mn), with Löwdin's projections of the states", "program": "our DFT code", "known_error": "In our tests on eleven compounds of Cr to Ni, VASP's U, which acts on other orbitals than our DFT code's, gave the d states 1 to 9 points more of the valence edge, in one made the lowest empty state another band's, and moved the d states' centre up by up to 0.4 eV and the anion's p down by up to 0.6 in the five where those were compared, while another choice of orbitals often changes a share by 10 to 60% of itself."}, "notes": ["Our DFT code projects the states on free atoms' orbitals, made orthogonal by Löwdin's method, and our own script averages over energy, so counts and shares are approximate.", "A shell's centre is the mean energy of the middle 80% of its filled states, over all its element's atoms, and its marks are the means around their 10% and 90% points. Its count includes its share of the bonds, so a formally empty shell has one too.", "Energies are from the valence-band top, and states are counted down to −12 eV. A shell may have gaps between its marks, so its centre is a mean and needn't be a level. Weight in a distant band can pull a mark far out, and the centre too.", "The U lowers the filled states of the shell that it acts on and raises the empty ones, so these figures depend on its size.", "The shares of the highest filled and the lowest empty state are means over any states that are degenerate with them. Those within 0.3 eV can differ, since a flatter band nearby can outweigh that state.", "The remaining notes are on the crystal's structure and ground state.", "In our tests on oxides of divalent Mn or Ni, the gap in r²SCAN with a U was mostly too narrow, by up to 1.8 eV.", "r²SCAN+U+rVV10 can choose the wrong magnetic order, or give one to a crystal that really has none."], "caution": "Some of these results are doubtful; see the notes after them.", "structure": {"cell": {"a": 8.571, "b": 4.964, "c": 16.204, "beta": 110.28}, "sites": [["Mn", "4e", 0.2421, 0.2517, 0.4895], ["H", "4e", 0.1583, 0.0638, 0.7366], ["H", "4e", 0.1935, 0.615, 0.7451], ["H", "4e", 0.3087, 0.7227, 0.3245], ["H", "4e", 0.4151, 0.7361, 0.2253], ["S", "4e", -0.0031, 0.7436, 0.8835], ["S", "4e", 0.4721, 0.7399, 0.1063], ["O", "4e", 0.0308, 0.0292, 0.9013], ["O", "4e", 0.0965, 0.2395, 0.7189], ["O", "4e", 0.1162, 0.1273, 0.577], ["O", "4e", 0.1486, 0.584, 0.9011], ["O", "4e", 0.2609, 0.7222, 0.2605], ["O", "4e", 0.3168, 0.6132, 0.5667], ["O", "4e", 0.385, 0.132, 0.9074], ["O", "4e", 0.4571, 0.0447, 0.5808], ["O", "4e", 0.4829, 0.247, 0.7923]], "relaxed_in": "r²SCAN+U+rVV10 (U = 1.7 eV on Mn)", "starting_structure": "a calculated one from the Materials Project"}, "values": {"filled_shells": {"Mn 3d": {"electrons_per_atom": 5.1, "centre_eV": -1.76, "lower_mark_eV": -4.8, "upper_mark_eV": -0.1}, "H 1s": {"electrons_per_atom": 0.4, "centre_eV": -8.6, "lower_mark_eV": -11.1, "upper_mark_eV": -5.4}, "S 3p": {"electrons_per_atom": 1.3, "centre_eV": -7.45, "lower_mark_eV": -9.7, "upper_mark_eV": -4.5}, "O 2p": {"electrons_per_atom": 4.9, "centre_eV": -4.4, "lower_mark_eV": -8.6, "upper_mark_eV": -1.7}}, "shares_within_0.3_eV_of_the_valence_band_top_percent": {"Mn 3d": 60, "O 2p": 34, "S 3p": 1, "the rest": 5}, "shares_within_0.3_eV_of_the_conduction_band_bottom_percent": {"H 1s": 24, "O 2p": 6, "Mn 3d": 3, "the rest": 68}, "shares_of_the_highest_filled_state_percent": {"Mn 3d": 54, "O 2p": 41, "S 3p": 1, "the rest": 4}, "shares_of_the_lowest_empty_state_percent": {"H 1s": 24, "O 2p": 5, "the rest": 71}}, "ground_state": {"method": "r²SCAN+U+rVV10", "program": "our DFT code", "energy_above_hull_meV_per_atom": 0, "magnetic_order": "antiferromagnetic", "kind_of_order_is_decided_in_this_method": false}, "notes_on_the_results": {"notes": ["What a shell has below the lowest energy that is counted, as in the 2s bands of N, O and F, is left out, so its count can be short. That limit may run through a band here, so the marks and centres of H 1s may depend on it.", "The rest of the states lies in shells that aren't named, such as most elements' outer s, or in no orbital, as between the atoms. At the conduction-band bottom it is so large that the named shells are a poor description. Most metals' empty p shells aren't projected on, so their neighbours' counts and shares take in part of that weight.", "The remaining notes are on the crystal's structure and ground state.", "The magnetic order is undecided, since the lowest states are too close to rank with confidence.", "The gap depends on the order: in r²SCAN+U+rVV10 and on the same k-points, another state, with a net moment of 2.5 μB per formula unit, has a gap that is 0.17 eV narrower."]}, "run_times": {"this_property": ["Our DFT code, r²SCAN+U+rVV10 single point with density of states (64 atoms, 45 k-points, 308-point k-mesh for the density of states, spin-polarised): 11 min on 16 vCPUs (AMD EPYC)."]}}